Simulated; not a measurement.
{"formula": "AcH2I3", "space_group": "C2/m", "property": "orbital make-up of the electronic states", "method": {"name": "r²SCAN+rVV10, with Löwdin's projections of the states", "program": "our DFT code", "known_error": "In our tests on 61 crystals, our DFT code and VASP agreed within 0.05 eV on a centre and 1 point on a share nine times in ten, but another choice of orbitals often changes a share by 10 to 60% of itself, and typically moves a centre by 0.1 eV, or by 0.3 for an early metal's d and 0.7 for a metal's p."}, "notes": ["Our DFT code projects the states on free atoms' orbitals, made orthogonal by Löwdin's method, and our own script averages over energy, so counts and shares are approximate.", "A shell's centre is the mean energy of the middle 80% of its filled states, over all its element's atoms, and its marks are the means around their 10% and 90% points. Its count includes its share of the bonds, so a formally empty shell has one too.", "Energies are from the valence-band top, and states are counted down to −12 eV, or −17 for Ac 6d and I 5p. A shell may have gaps between its marks, so its centre is a mean and needn't be a level. Weight in a distant band can pull a mark far out, and the centre too.", "The shares of the highest filled and the lowest empty state are means over any states that are degenerate with them. Those within 0.3 eV can differ, since a flatter band nearby can outweigh that state.", "The rest of the states lies in shells that aren't named, such as most elements' outer s, or in no orbital, as between the atoms. Most metals' empty p shells aren't projected on, so their neighbours' counts and shares take in part of that weight.", "The d shell of Ac is wide enough to take in part of the neighbours' states, so its weight in the filled states can be too high.", "The f shell of Ac is empty in the free atom, so its count is mixed in from other states, and its weight in the filled states depends much on the projection.", "These states are calculated without spin–orbit coupling, which would split I 5p.", "The remaining notes are on the crystal's structure and ground state.", "The gap of a halide in r²SCAN+rVV10 is typically 25 to 35% too narrow, by our tests.", "With spin–orbit coupling a gap in r²SCAN+rVV10 is usually too narrow, so it needn't be nearer the real one than the gap without."], "values": {"filled_shells": {"Ac 6d": {"electrons_per_atom": 1.7, "centre_eV": null, "lower_mark_eV": null, "upper_mark_eV": -0.9}, "Ac 5f": {"electrons_per_atom": 0.5, "centre_eV": -1.86, "lower_mark_eV": -10.4, "upper_mark_eV": -0.3}, "H 1s": {"electrons_per_atom": 1.0, "centre_eV": -4.41, "lower_mark_eV": -4.5, "upper_mark_eV": -4.2}, "I 5p": {"electrons_per_atom": 5.3, "centre_eV": -1.14, "lower_mark_eV": -2.1, "upper_mark_eV": -0.3}}, "shares_within_0.3_eV_of_the_valence_band_top_percent": {"I 5p": 96, "Ac 5f": 2, "Ac 6d": 1, "the rest": 1}, "shares_within_0.3_eV_of_the_conduction_band_bottom_percent": {"Ac 6d": 76, "I 5p": 8, "Ac 5f": 1, "the rest": 15}, "shares_of_the_highest_filled_state_percent": {"I 5p": 96, "Ac 5f": 4, "the rest": 1}, "shares_of_the_lowest_empty_state_percent": {"Ac 6d": 78, "I 5p": 7, "H 1s": 1, "the rest": 15}}, "structure": {"cell": {"a": 13.529, "b": 8.491, "c": 8.679, "beta": 113.24}, "sites": [["Ac", "2a", 0, 0, 0], ["Ac", "2c", 0, 0, 0.5], ["H", "4i", 0.3406, 0, 0.3534], ["H", "4i", 0.3627, 0, 0.2871], ["I", "4i", 0.2002, 0, 0.8734], ["I", "8j", 0.0946, 0.2549, 0.3073]], "relaxed_in": "r²SCAN+rVV10", "starting_structure": "a calculated one from the Alexandria database"}, "ground_state": {"method": "r²SCAN+rVV10", "program": "our DFT code", "energy_above_hull_meV_per_atom": 117, "magnetic_order": "none"}, "notes_on_the_results": {"notes": ["Part of Ac 6d lies far down, among the s bands, which pull its lower mark down to −11.3 eV, and can pull its centre too, which comes out at −2.78 eV, so neither is given as a value."]}, "run_times": {"this_property": ["Our DFT code, r²SCAN+rVV10 single point with density of states (12 atoms, 4×4×4 k-mesh, 448-point k-mesh for the density of states): 82 s on 16 vCPUs (Intel Xeon)."]}}